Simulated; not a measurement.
{"formula": "CrBr2·2H2O", "space_group": "C2/m", "property": "band gap", "method": {"name": "HSE06, without phonons or spin–orbit coupling", "program": "dft", "known_error": "In our tests on 44 magnetic insulators of 3d metals, HSE06 missed the measured gap, mostly an edge of absorption, by 0.7 eV on average, and was usually too wide."}, "notes": ["The least direct gap is taken within one spin.", "Excitations within a partly filled d shell can absorb light far below this gap.", "Coordinates of k are in the reciprocal axes of the conventional cell.", "The remaining notes are on the crystal's structure and ground state.", "r²SCAN+U+rVV10 can choose the wrong magnetic order, or give one to a crystal that really has none."], "values": {"band_gap_eV": 2.82, "gap_type": "indirect", "valence_top_at": "zone-boundary point k = (0, 1, 0.5)", "conduction_bottom_at": "zone-boundary point k = (0, 1, 0)", "least_direct_gap_eV": 2.95, "least_direct_gap_at": "zone-boundary point k = (0, 1, 0)", "sizes_of_the_largest_moments_within_atomic_spheres_μB": {"Cr": 3.13}}, "structure": {"cell": {"a": 7.602, "b": 8.499, "c": 3.909, "beta": 95.6}, "sites": [["Cr", "2a", 0, 0, 0], ["O", "4g", 0, 0.2376, 0], ["H", "8j", 0.0792, 0.3051, 0.1471], ["Br", "4i", 0.2511, 0, 0.5741]], "relaxed_in": "r²SCAN+U+rVV10 (U = 1 eV on Cr)", "starting_structure": "a calculated one from the Open Quantum Materials Database"}, "ground_state": {"method": "r²SCAN+U+rVV10", "program": "dft", "energy_above_hull_meV_per_atom": 9, "band_gap_eV": 1.34, "magnetic_order": "ferromagnetic"}, "notes_on_the_results": {"notes": ["Both edges belong to the majority spin."]}, "run_times": {"this_property": ["HSE06 single point with band energies (9 atoms, 54 k-points, bands at 7 k-points, spin-polarised): 15 s on 16 vCPUs (AMD EPYC)."]}}